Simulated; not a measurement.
{"title": "Diffusion of Sb through IrAl, by Al vacancies", "series": ["Guests in IrAl, on the Al site", "Sb in intermetallic compounds, on a host atom's site"], "method": "Plane-wave PAW DFT in our DFT code, in a neutral periodic cell of the ideal crystal, of fixed size, at 0 K, with no zero-point energy or spin–orbit coupling. The learned potential PET-OMat-S 1.0 proposed starting structures, and gives none of the values. r²SCAN relaxed them with quicker settings: a 2×2×2 k-mesh, a smearing of 0.2 eV, coarser grids, larger cores for a host's late metals, and plane waves that fade out around 390 eV. r²SCAN's energies are single points at those structures, on a 5×5×5 mesh (interpolated from a coarser one) with that cutoff at 570 eV and a search for lower electronic and magnetic states, and are extrapolated from a smearing of 0.1 eV to none. PBEsol, RPBE and optB86b-vdW gave single points on the coarse mesh, with spin only where r²SCAN has moments and with those structures stretched to each one's own lattice, and take r²SCAN's correction for the mesh.", "search": "The potential found 8 forms and tried 56 paths between them. r²SCAN then made 9 relaxations, screened the saddles that could matter by single points, and made 2 climbing-image elastic bands, from bent starts. No saddle's vibrations were calculated. The search allows one vacancy, within 5.4 Å of the guest, and at most one host atom on a wrong site, so it leaves out clusters of vacancies. This is diffusion through the perfect lattice, while in a real film grain boundaries are often much faster.", "definitions": "The migration barrier is the highest saddle of the lowest path found on which the guest can travel without end, over the defect's lowest form. The pair has to travel as a whole, so the vacancy must also get round the guest, or leave it and come back. A binding energy is positive where the two attract. The activation energies are the highest saddle over the lone guest on its site, with and without the cost of making the vacancy, and hold at low temperature while few guests are paired. But where a vacancy costs less than the binding energy, most guests on these sites are paired in equilibrium, so the one with equilibrium vacancies counts from the pair, and equals the migration barrier. Clusters aren't allowed for. A guest that prefers another sort of site has to pay that difference too. A removed host atom joins its own pure element (face-centred cubic Ir; face-centred cubic Al), so energies for different sites aren't for one equilibrium. A relaxation volume is by how much the defect would swell a free crystal, and directions are on the conventional cell's three axes.", "known_errors": "Against measurements, the main method's activation energies with equilibrium vacancies, taken at a pure element's chemical potential or midway between the two and not at these records' narrower limits, were 51% off on average (2.25 eV, and at worst 101% too high, for Mo in MoSi₂) for 10 cases in TiC, ZrC, NbC, NiAl, MoSi₂, TiSi₂, CoSi₂ and TiN, and 9 were too high. That misses our mark for the values. The other functionals erred alike. The cell's size and the search's limits explain a part. The rest, which wasn't tested, is probably that real samples are off stoichiometry, and diffuse by clusters of defects or along boundaries. So diffusion in a real film may be many decades faster. The barrier wasn't checked apart from the other terms. In tests, a final mesh 1.6 times as dense moved 9 barriers by 0.01 eV on average (0.4% of their size, and 0.03 eV at most), and 21 vacancies' formation energies by 0.03 eV on average (1.4% of their size, and 0.13 eV at most). Cells of twice the size moved 14 barriers by 0.09 eV on average (3.0% of their size, and 0.39 eV at most), and 12 vacancies' formation energies by 0.07 eV on average (2.3% of their size, and 0.29 eV at most). VASP in our DFT code's place moved 7 barriers by 0.01 eV on average (0.3% of their size, and 0.02 eV at most), and 4 vacancies' formation energies by 0.01 eV on average (0.3% of their size, and 0.02 eV at most). The search can miss a lower path or form. Of 53 routes that a test searched again, twice as hard and with other potentials, 4 ended with a saddle or a resting form over 0.1 eV lower, and 2 with one that much higher, by up to 23% of the barrier. Binding energies are less sure in proportion. The denser mesh moved 7 of them by 0.03 eV on average (9% of their size, and 0.06 eV at most), and the larger cells moved 10 by 0.04 eV (10%, and 0.14 eV at most).", "doubts": ["Some of these results are doubtful; see the notes after them."], "host": {"name": "IrAl", "structure": "CsCl type", "space_group": "Pm-3m (221)", "r²SCAN lattice constants, Å": [2.994, 2.994, 2.994], "r²SCAN bulk modulus, GPa": 250, "supercell": "108 sites, at least 12.7 Å from their images", "formation energy, eV per atom": {"r²SCAN": -1.04, "PBEsol": -0.93, "RPBE": -0.92, "optB86b-vdW": -0.93}, "r²SCAN mean Bader charges, e": {"Ir": -2.33, "Al": 2.33}}, "values": {"migration barrier, eV": {"r²SCAN": 2.22, "PBEsol": 2.14, "RPBE": 1.9, "optB86b-vdW": 1.91}, "vacancy's formation energy, eV": {"against pure Al": {"r²SCAN": 1.37, "PBEsol": 1.52, "RPBE": 1.24, "optB86b-vdW": 1.32}}, "binding energy of the lowest pair, eV": {"r²SCAN": 0.82, "PBEsol": 0.69, "RPBE": 0.64, "optB86b-vdW": 0.65}, "activation energy at a fixed concentration of vacancies, eV": {"r²SCAN": 1.4, "PBEsol": 1.45, "RPBE": 1.26, "optB86b-vdW": 1.27}, "r²SCAN binding energy of a pair 5.19 Å apart, partly with the quicker settings, eV": 0.28, "the path's highest hop that moves the guest": {"in which": "the guest moves 2.78 Å", "its top over the lowest pair, eV": {"r²SCAN": 1.93, "PBEsol": 1.83, "RPBE": 1.55, "optB86b-vdW": 1.58}}, "directions": "That barrier is for travel in all three dimensions.", "agreement": "r²SCAN, PBEsol, RPBE and optB86b-vdW put the migration barrier from 1.90 to 2.22 eV, a spread of 14% of r²SCAN's value."}, "rates": {"about": "Each is log₁₀ of a rate in s⁻¹, as ν exp(−E/kT) with that functional's energy. ν is 7 THz, the frequency in a sine-shaped well of the limiting hop's r²SCAN height, length and mass. That leaves out the entropy and the number of equivalent hops, which can add two or more decades, and an error of 0.1 eV is 0.75 decades at 400 °C.", "one pair's passages over the highest saddle": {"100 °C": {"r²SCAN": -17.1, "PBEsol": -16.0, "RPBE": -12.8, "optB86b-vdW": -13.0}, "400 °C": {"r²SCAN": -3.8, "PBEsol": -3.1, "RPBE": -1.4, "optB86b-vdW": -1.5}, "800 °C": {"r²SCAN": 2.4, "PBEsol": 2.8, "RPBE": 3.9, "optB86b-vdW": 3.9}}}, "the lowest form, in r²SCAN": {"form": "The guest is on a site of Al, 0.11 Å from its centre. Empty site: Al (2.9 Å from the guest).", "guest's nearest atoms' distances, Å": {"Ir": [2.6, 2.6, 2.6, 2.6, 2.67, 2.68, 2.68, 2.68], "Al": [3.05, 3.05, 3.05, 3.05, 3.14]}, "guest's Bader charge, e": 0.93, "guest's Bader volume, Å³": 13.8, "guest's moment, μB": 0.0, "relaxation volume, Å³": 2.0, "atoms around the guest (x y z from it, Å)": "Ir -1.40 1.55 -1.55; Ir -1.40 -1.55 1.55; Ir -1.40 -1.55 -1.55; Ir -1.40 1.55 1.55; Ir 1.62 1.51 1.50; Ir 1.62 1.51 -1.51; Ir 1.62 -1.51 1.51; Ir 1.62 -1.51 -1.51; Al 0.10 0.00 3.05; Al 0.10 3.05 0.00; Al 0.10 -3.05 0.00; Al 0.10 0.00 -3.05; Al 3.14 0.00 0.00"}, "the highest saddle, in r²SCAN": {"on a hop in which": "an atom of Al moves 2.88 Å", "that atom's nearest atoms' distances, Å": {"Ir": [2.34, 2.34, 2.36, 2.36], "Sb": [2.92]}, "guest's nearest atoms' distances, Å": {"Ir": [2.63, 2.63, 2.63, 2.64, 2.68, 2.68, 2.75, 2.75], "Al": [2.89, 2.92, 3.1, 3.14, 3.14, 3.17]}, "guest's Bader charge, e": 0.84, "guest's Bader volume, Å³": 14.3, "guest's moment, μB": 0.0, "relaxation volume, Å³": 9.4, "atoms around the guest (x y z from it, Å)": "Ir -1.62 1.58 1.33; Ir -1.62 -1.59 1.33; Ir 1.40 -1.85 1.25; Ir 1.40 1.85 1.25; Ir 1.41 1.56 -1.67; Ir 1.41 -1.56 -1.67; Ir -1.59 1.50 -1.67; Ir -1.59 -1.50 -1.67; Al 2.89 0.00 -0.02; Al 1.20 0.00 2.66; Al -3.10 0.00 -0.14; Al -0.13 3.13 -0.19; Al -0.13 -3.13 -0.19; Al -0.08 0.00 -3.17"}, "path": {"about": "Energies here are r²SCAN's with the quicker settings, over form A, which is the lowest with the final ones. These hops can be repeated without end, and each round advances the guest by 1.73 Å along [1 -1 1] on average.", "forms": {"A": {"energy, eV": 0.0, "form": "The guest is on a site of Al, 0.11 Å from its centre. Empty site: Al (2.9 Å from the guest)."}, "B": {"energy, eV": 0.49, "form": "The guest is on a site of Al, 0.02 Å from its centre. Empty site: Al (4.2 Å from the guest)."}}, "hops": [{"from": "A", "to": "B", "in which": "an atom of Al moves 2.88 Å", "top, eV": 2.25}, {"from": "B", "to": "A", "in which": "an atom of Al moves 2.88 Å", "top, eV": 2.25}, {"from": "A", "to": "A", "in which": "the guest moves 2.78 Å", "top, eV": 1.95}]}, "notes_on_the_results": {"doubts": ["In r²SCAN this ideal crystal would gain by forming vacancies at any chemical potentials, so a real one probably differs from it, and nothing is given for an equilibrium.", "In r²SCAN the guest and a vacancy on the Al sites still attract by 0.28 eV when 5.19 Å apart. If that comes from the cell's size, that site's solution, binding and activation energies are off by up to as much.", "A host atom's hop limits the path, and atoms can take wrong sites well under its top. Cycles with two host atoms on wrong sites weren't tried, so the barrier is an upper bound."]}, "run_times": ["r²SCAN relaxation of the perfect supercell, in our DFT code (108 atoms): 48 s on 16 vCPUs (AMD EPYC).", "r²SCAN single points at the full cutoff, on the fine mesh with a search for lower electronic states, and on the coarse mesh, in our DFT code, 6 runs (107 to 108 atoms): 36 to 43 s each on one H100.", "single points in PBEsol, RPBE, optB86b-vdW, in our DFT code, 4 runs (107 to 108 atoms): 11 to 20 s each on one H100.", "relaxations of a reference crystal or molecule in each functional, in our DFT code, 8 runs (1 to 6 atoms): 6 to 62 s each on 8 vCPUs (AMD EPYC).", "a search for forms and paths with the learned potential PET-OMat-S 1.0, which only proposes structures (107 atoms): 585 s on 8 vCPUs (AMD EPYC).", "a stretch of the search for the lowest path, which is many r²SCAN relaxations and elastic bands, in our DFT code (107 atoms): 61 s on one H100.", "a search for single sites' forms with the learned potential PET-OMat-S 1.0, which only proposes structures, 2 runs (107 to 108 atoms): 44 to 178 s each on 4 vCPUs (AMD EPYC, Intel Xeon).", "r²SCAN relaxations of one site, in our DFT code, 2 runs (107 to 108 atoms): 53 to 69 s each on 8 vCPUs (AMD EPYC, AMD EPYC 9755)."]}